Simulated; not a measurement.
{"formula": "BiZrIrO6", "space_group": "P-31c", "property": "magnetocrystalline anisotropy and orbital moments", "method": {"name": "r²SCAN with spin–orbit coupling, by second variation with a local stand-in for r²SCAN's exchange–correlation kernel in the spins' response", "program": "dft", "known_error": "On 20 ferromagnetic metals in our tests, given their measured structures and orders, it had the measured easy direction for 15 and the anisotropy constant within a factor of two for 10, but another order can reverse its sign."}, "notes": ["These values belong to the calculated collinear order, which may well not be the real one, and another order would have others.", "The finest k-mesh has 1,568 points, with 138 empty bands and a smearing of 0.1 eV.", "The remaining notes are on the crystal's structure and ground state.", "Without a U, r²SCAN can turn an insulating oxide or halide with moments into a metal.", "The magnetic orders were compared without spin–orbit coupling, which is strong on Ir, and can change which is lowest.", "r²SCAN can give a metal moments that are too large, or that the real one lacks, and can choose the wrong order."], "caution": "The crystal's structure or ground state is in some doubt; see the notes after the results.", "structure": {"cell": {"a": 5.328, "c": 9.907}, "sites": [["Bi", "2b", 0, 0, 0], ["Zr", "2c", "1/3", "2/3", 0.25], ["Ir", "2d", "2/3", "1/3", 0.25], ["O", "12i", 0.0178, 0.3692, 0.6386]], "relaxed_in": "r²SCAN", "starting_structure": "a calculated one from the Alexandria database"}, "values": {"anisotropy_constant_MJ_per_m3": null}, "ground_state": {"method": "r²SCAN", "program": "dft", "energy_above_hull_meV_per_atom": 114, "magnetic_order": "ferromagnetic"}, "notes_on_the_results": {"notes": ["None of the figures below is given as a value, since it is an oxide or a halide that comes out as a metal, which is often false and then spoils the anisotropy.", "Spin–orbit coupling is added to the collinear state by second variation. In r²SCAN the spin moments within atomic spheres are Ir 0.81, O 0.14 μB. The net spin moment gives μ₀M = 0.19 T.", "The easy axis comes out as c. Spins at right angles to it, along [1 −1 0], cost 25.99 meV per magnetic atom more, so K = 34.20 MJ/m³, to within about 1.75 from the k-points and their smearing.", "Orbital moments within atomic spheres, in second variation, with the spins along c and then along [1 −1 0], and positive where parallel to the atom's spin: Bi 0.003 and 0.001; Ir 0.186 and 0.200; O 0.016 and 0.013 μB.", "The remaining notes are on the crystal's structure and ground state.", "The Ir ions lie on a symmetry axis and, by a rough count from the net moment, may have their d level partly filled. Uniform strains that split it led to no clearly lower state, but no run started from a Jahn–Teller distortion that alternates from ion to ion. So r²SCAN could have missed a gap that needs such a distortion, or an order of the orbitals or charges.", "Spin–orbit coupling takes the ground state's density of states at the Fermi level from 0.27 to 0.18 per eV per atom."]}, "run_times": {"this_property": ["r²SCAN single point with force-theorem magnetic anisotropy, 2 runs (18 atoms, 196 k-points, spin-polarised): 38 s and 2.0 min (1,568-point k-mesh for the non-self-consistent bands) on 16 vCPUs (AMD EPYC).", "pymatgen, Ewald sums of magnetic dipoles: 1 s on 4 vCPUs (Intel Xeon).", "Together these used 43 vCPU-minutes."]}}